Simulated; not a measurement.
{"formula": "Li2ScInO4", "space_group": "P2/m", "property": "orbital make-up of the electronic states", "method": {"name": "r²SCAN, with Löwdin's projections of the states", "program": "our DFT code", "known_error": "In our tests on 61 crystals, our DFT code and VASP agreed within 0.05 eV on a centre and 1 point on a share nine times in ten, but another choice of orbitals often changes a share by 10 to 60% of itself, and typically moves a centre by 0.1 eV, or by 0.3 for an early metal's d and 0.7 for a metal's p."}, "notes": ["Our DFT code projects the states on free atoms' orbitals, made orthogonal by Löwdin's method, and our own script averages over energy, so counts and shares are approximate.", "A shell's centre is the mean energy of the middle 80% of its filled states, over all its element's atoms, and its marks are the means around their 10% and 90% points. Its count includes its share of the bonds, so a formally empty shell has one too.", "What a shell has below the lowest energy that is counted, as in the 2s bands of N, O and F, is left out, so its count can be short.", "Energies are from the valence-band top, and states are counted down to −12 eV, or −17 for In 5s. A shell may have gaps between its marks, so its centre is a mean and needn't be a level. Weight in a distant band can pull a mark far out, and the centre too.", "The shares of the highest filled and the lowest empty state are means over any states that are degenerate with them. Those within 0.3 eV can differ, since a flatter band nearby can outweigh that state.", "The d shell of Sc is wide enough to take in part of the neighbours' states, so its weight in the filled states can be too high.", "These states are calculated without spin–orbit coupling, which would split In 5p.", "The remaining notes are on the crystal's structure and ground state.", "The gap in r²SCAN is typically 20 to 30% too narrow, by our tests."], "caution": "Some of these results are doubtful; see the notes after them.", "values": {"filled_shells": {"Sc 3d": {"electrons_per_atom": 1.2, "centre_eV": -2.26, "lower_mark_eV": -4.1, "upper_mark_eV": -1.0}, "In 5s": {"electrons_per_atom": 0.5, "centre_eV": -4.59, "lower_mark_eV": -6.1, "upper_mark_eV": -3.7}, "In 5p": {"electrons_per_atom": 0.7, "centre_eV": -2.85, "lower_mark_eV": -3.6, "upper_mark_eV": -1.5}, "O 2p": {"electrons_per_atom": 5.1, "centre_eV": -1.61, "lower_mark_eV": -3.6, "upper_mark_eV": -0.3}}, "shares_within_0.3_eV_of_the_valence_band_top_percent": {"O 2p": 95, "Sc 3d": 1, "the rest": 4}, "shares_within_0.3_eV_of_the_conduction_band_bottom_percent": {"In 5s": 31, "O 2p": 12, "Sc 3d": 7, "the rest": 50}, "shares_of_the_highest_filled_state_percent": {"O 2p": 98, "the rest": 2}, "shares_of_the_lowest_empty_state_percent": {"In 5s": 30, "O 2p": 9, "Sc 3d": 6, "the rest": 55}}, "structure": {"cell": {"a": 5.277, "b": 3.136, "c": 5.416, "beta": 110.11}, "sites": [["Li", "1a", 0, 0, 0], ["Li", "1f", 0, 0.5, 0.5], ["Sc", "1e", 0.5, 0.5, 0], ["In", "1g", 0.5, 0, 0.5], ["O", "2m", 0.2666, 0, 0.7655], ["O", "2n", 0.262, 0.5, 0.2486]], "relaxed_in": "r²SCAN", "starting_structure": "a calculated one from the Alexandria database"}, "ground_state": {"method": "r²SCAN", "program": "our DFT code", "energy_above_hull_meV_per_atom": 54, "magnetic_order": "none"}, "notes_on_the_results": {"notes": ["The rest of the states lies in shells that aren't named, such as most elements' outer s, or in no orbital, as between the atoms. At the conduction-band bottom it is so large that the named shells are a poor description. Most metals' empty p shells aren't projected on, so their neighbours' counts and shares take in part of that weight."]}, "run_times": {"this_property": ["Our DFT code, r²SCAN single point with density of states (8 atoms, 200 k-points, 2,178-point k-mesh for the density of states): 19 s on 16 vCPUs (Intel Xeon)."]}}